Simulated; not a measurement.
{"formula": "CdCN2", "space_group": "R-3m", "property": "point defect", "of": {"defect": "interstitial Cd"}, "method": {"name": "HSE06 supercell at one k-point, with the atoms held where r²SCAN left them after a search in PBEsol, and corrected for its size", "program": "VASP 6.6.1, with our DFT code for the band gap and the permittivities, and pydefect 0.10.1 for the correction", "known_error": "This sort of defect wasn't checked systematically, but donors' levels deeper than 0.1 eV were 0.3 eV from measured ones on average, and anion vacancies' 0.5 eV."}, "notes": ["Charges from +2 to 0 were calculated, in a supercell of 64 atoms whose images lie 9.5 Å apart. There, at one mean-value k-point, away from Γ, VASP relaxed seven defect structures with PBEsol, and then, with r²SCAN, the best at each charge that the defect held. A relaxation stops, often at its first step in the second functional, once it is predicted to gain under 4 meV more in the first or 8 meV in the second, and that gain is counted. One that runs out of steps may have up to 50 meV left. The size correction (after Kumagai and Oba) uses a static permittivity of 8.1 to 16.9 by axis.", "Only its likeliest places were calculated, so a lower one may have been missed. Only the nearest neighbours are listed, so longer bonds may be left out.", "The remaining notes are on the crystal's structure and ground state.", "The gap in r²SCAN is typically 20 to 30% too narrow, by our tests."], "caution": "Some of these results are doubtful; see the notes after them.", "values": {"host_band_gap_eV": 3.63, "stable_charges": [2, 0], "further_charges_may_be_stable": true, "transition_levels": [{"charges": "+2/0", "above_valence_band_eV": 1.17, "below_conduction_band_eV": 2.46}]}, "structure": {"cell": {"a": 3.547, "c": 14.549}, "sites": [["Cd", "3a", 0, 0, 0], ["C", "3b", 0, 0, 0.5], ["N", "6c", 0, 0, 0.4156]], "relaxed_in": "r²SCAN", "starting_structure": "a measured one from the Crystallography Open Database"}, "ground_state": {"method": "r²SCAN", "program": "our DFT code", "energy_above_hull_meV_per_atom": 0, "magnetic_order": "none"}, "notes_on_the_results": {"notes": ["VASP then ran HSE06 on three of the defect's structures and on the perfect cell, with the atoms held. Those are the states that were stable in r²SCAN or might become so, and the hybrid hasn't tested any other charge. The valence-band top is the perfect cell's highest level, moved by r²SCAN's step from its k-point to the true top, and the gap of 3.6 eV is HSE06's by our DFT code.", "As the Fermi level rises through the gap, the defect's charge goes from +2 to 0. (+2/0) lies 1.17 eV above the valence-band top and 2.46 eV below the conduction-band bottom. It takes more than one electron at once (negative U), and there the charge +1 lies 0.27 eV higher. No negative state was found to be stable in the gap.", "Counting from the valence-band top, the study from r²SCAN's energies, in the same gap, has (+2/0) at 1.05 eV.", "At a charge of +2, it has 4 N at 2.19 to 2.31 Å and 3 C at 2.52 to 2.55 Å. At a charge of 0, it has 3 N at 2.44 Å, 3 C at 2.53 Å and 1 Cd at 2.57 Å, and 3 N atoms have moved 0.9 Å away from it.", "No run was made at a negative charge, since the search stops where PBEsol shows no level of the defect's own for more electrons, so such a state isn't ruled out.", "HSE06 often makes so wide a gap too narrow, by a few tenths of an eV or, in the widest, by over 2 eV, so levels may lie further from one edge or both than is given, and one just inside the true gap may be missed."]}, "run_times": {"this_property": ["Our DFT code, r²SCAN single point (4 atoms, 196 k-points): 4 s on 4 vCPUs (AMD EPYC).", "Our DFT code, HSE06 single point with band energies (4 atoms, 196 k-points, bands at 2 k-points): 13 s on 16 vCPUs (AMD EPYC).", "Our DFT code, r²SCAN single point with band energies (4 atoms, 320 k-points, bands at 4 k-points): 4 s on 4 vCPUs (AMD EPYC).", "Our DFT code, r²SCAN DFPT Γ-point phonons, permittivity and Born charges with their ground state (4 atoms, 320 k-points, further k-points of its own for the field's response): 14 s on 4 vCPUs (AMD EPYC).", "pydefect, finite-size charge corrections, 9 runs: 2 to 3 s each on 4 vCPUs, summing to 25 s.", "Its runs, timed or not, include those on the perfect crystal, and the semilocal search for the defect's structures."]}}